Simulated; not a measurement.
{"formula": "CaMgZnGa2", "space_group": "I-4m2", "property": "relaxed structure and formation energy", "method": {"name": "r²SCAN", "program": "dft", "known_error": "On alloys and other crystals with few anions or none in our tests, it missed measured formation enthalpies by 0.05 eV per atom and volumes by 1.5% on average. Its competing phases and elements may have used any of our builds. Put on one zero, their energies agreed within 0.13 meV per atom in nine of ten, but about one magnetic run in fifty ended in another state."}, "notes": ["A learned potential took the relaxation's first steps, and DFT finished it. No distortion of lower symmetry was looked for, except any that an order of spins or orbitals brings, so the crystal may be unstable against one.", "The hull is built from a list of measured and predicted phases of these elements, in the same method. Most of those were relaxed by a learned potential and then loosely by DFT, which in a few left the potential's cell as it was.", "The states at the Fermi level are averaged over about 0.1 eV.", "Our list of phases has no other structure of this formula, so none was compared."], "structure": {"cell": {"a": 4.241, "c": 11.369}, "sites": [["Ca", "2a", 0, 0, 0], ["Mg", "2c", 0, 0.5, 0.25], ["Zn", "2d", 0, 0.5, 0.75], ["Ga", "4e", 0, 0, 0.392]], "relaxed_in": "r²SCAN", "before_relaxation": {"source": "a calculated one from the Open Quantum Materials Database", "space_group": "I-4m2", "cell": {"a": 4.279, "c": 11.367}, "sites": [["Ca", "2a", 0, 0, 0], ["Mg", "2c", 0, 0.5, 0.25], ["Zn", "2d", 0, 0.5, 0.75], ["Ga", "4e", 0, 0, 0.3912]]}}, "values": {"formation_energy_eV_per_atom": -0.38, "energy_above_hull_meV_per_atom": 31, "cohesive_energy_eV_per_atom": 2.57, "band_gap_eV": 0.0, "states_at_fermi_level_per_eV_per_atom": 0.43, "unenhanced_sommerfeld_coefficient_mJ_per_K2_per_mol_of_atoms": 1.02, "density_g_per_cm3": 4.37, "volume_Å3_per_atom": 20.45, "magnetic_order": "none", "dimensions_of_bonding": 3, "is_polar": false, "nearest_neighbours_Å": {"Ga–Ga": 2.46, "Mg–Ga": 2.67, "Zn–Ga": 2.67, "Ca–Ga": 3.24}, "neighbours": {"Ca": "8 Ga at 3.24 Å, 4 Mg at 3.55 Å and 4 Zn at 3.55 Å", "Mg": "4 Ga at 2.67 Å, 4 Zn at 3.00 Å and 4 Ca at 3.55 Å [distorted cuboctahedron]", "Zn": "4 Ga at 2.67 Å, 4 Mg at 3.00 Å and 4 Ca at 3.55 Å [distorted cuboctahedron]", "Ga": "1 Ga at 2.46 Å, 2 Mg at 2.67 Å, 2 Zn at 2.67 Å and 4 Ca at 3.24 Å"}, "lowest_mixture_of_other_formulas": [{"formula": "CaGa2", "space_group": "P6_3/mmc", "share_of_atoms": 0.45, "formation_energy_eV_per_atom": -0.601, "structure_is_from": "the Materials Project"}, {"formula": "MgZn2", "space_group": "P6_3/mmc", "share_of_atoms": 0.3, "formation_energy_eV_per_atom": -0.165, "structure_is_from": "the Materials Project"}, {"formula": "CaMg2Ga2", "space_group": "I4/mmm", "share_of_atoms": 0.25, "formation_energy_eV_per_atom": -0.363, "structure_is_from": "Alexandria"}], "energy_above_that_mixture_meV_per_atom": 31}, "notes_on_the_results": {"notes": ["The formation energy is relative to fcc Ca, hcp Mg, hcp Zn and α-Ga.", "No moments survive from a start with parallel spins."]}, "run_times": {"relaxation_and_ground_state": ["The learned potential PET-MAD, first guess at the structure, which DFT may not use (5 atoms): 13 s on 4 vCPUs (AMD EPYC).", "r²SCAN single point, 4 runs (5 atoms): from 7 s (288 k-points, light settings) to 13 s (288 k-points, spin-polarised, light settings) on 4 vCPUs (AMD EPYC), summing to 41 s.", "r²SCAN relaxation, 2 runs (5 atoms): 14 s (400 k-points, 4 steps) and 24 s (864 k-points, 5 steps) on 4 vCPUs (AMD EPYC).", "r²SCAN single point with band energies (5 atoms, 512 k-points, bands at 187 k-points): 21 s on 4 vCPUs (AMD EPYC).", "Together these used 7.5 vCPU-minutes."]}}